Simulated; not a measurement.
{"formula": "Sc2Pt6B", "space_group": "R-3m", "property": "plasma frequency and Fermi velocity", "method": {"name": "r²SCAN", "program": "The DFT code and BoltzTraP2 26.3.1", "known_error": "In our tests on 28 metals, its plasma frequencies missed the measured ones by 13% in the median and were mostly too high, most of all in the magnets Fe and FeSn, at 1.7 and 2.6 times the measured."}, "notes": ["BoltzTraP2 interpolated the bands from 189 irreducible k-points. The sums over the Fermi surface are at 300 K, without spin–orbit coupling. The plasma frequency is Drude's, unscreened. All electrons are taken to have one mean free path λ, which isn't calculated. Correlations that make electrons heavier are left out."], "values": {"plasma_frequency_eV": 3.39, "rms_fermi_velocity_1e5_m_per_s": 4.43, "resistivity_times_mean_free_path_1e-16_ohm_m2": 21.1, "lowest_plasma_frequency_eV": 2.71, "highest_plasma_frequency_eV": 4.45, "resistivity_times_mean_free_path_along_best_axis_1e-16_ohm_m2": 12.6, "resistivity_times_mean_free_path_along_worst_axis_1e-16_ohm_m2": 31.7}, "structure": {"cell": {"a": 5.669, "c": 14.771}, "sites": [["Sc", "6c", 0, 0, 0.2541], ["Pt", "18h", 0.1641, 0.8359, 0.5784], ["B", "3a", 0, 0, 0]], "relaxed_in": "r²SCAN", "starting_structure": "a calculated one from the Alexandria database"}, "ground_state": {"method": "r²SCAN", "program": "dft", "energy_above_hull_meV_per_atom": 34, "magnetic_order": "none"}, "notes_on_the_results": {"notes": ["The plasma frequency is 2.71 eV in the ab plane and 4.45 along c, with a root mean square of 3.39. On their own k-mesh, these sums have 0.34 states per eV and atom at the Fermi level.", "The resistivity times λ is 31.7 × 10⁻¹⁶ Ω m² in the ab plane and 12.6 along c, with a harmonic mean of 21.1."]}, "run_times": {"this_property": ["r²SCAN single point with band energies (9 atoms, 7×7×7 k-mesh, bands at 65 k-points): 22 s on 4 vCPUs (AMD EPYC).", "r²SCAN single point with band energies, 2 runs (9 atoms, 7×7×7 k-mesh): 9 s (bands at 189 k-points) and 14 s (bands at 320 k-points) on 16 vCPUs (AMD EPYC).", "BoltzTraP2, band interpolation and Boltzmann transport, 2 runs (9 atoms, 5 bands): 4 s (189 irreducible k-points) and 5 s (65 irreducible k-points) on 4 vCPUs (Intel Xeon).", "Together these used 8.2 vCPU-minutes."]}}